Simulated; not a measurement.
{"formula": "Ti4Ru7Sb6", "space_group": "Im-3m", "property": "Mössbauer parameters", "of": {"nucleus": "121Sb"}, "method": {"name": "r²SCAN", "program": "dft", "known_error": "In our tests its isomer shifts missed 16 measured ones by 0.5 mm/s on average, and its quadrupole couplings missed 83 measured ones of various elements, three of them Sb's, by 10% in the median."}, "notes": ["The parameters are for atoms at rest. Velocities are for the γ ray of 37.13 keV. The coupling is eQVzz, for the ground level's tabulated quadrupole moment Q of −543 mb (Stone, IAEA, INDC(NDS)-0833, 2021).", "The isomer shift is against InSb, from the density at the nucleus by a straight line that is fitted to the measured shifts of 16 sites. In our tests that line put InSb itself at +0.47 mm/s, and not at zero. How well it ranks similar crystals hasn't been tested.", "Spin–orbit coupling is left out, which can move the gradients at and beside Sb. In our tests it moved some heavy elements' by next to nothing, and Bi's in Bi₂Se₃ by over half."], "structure": {"cell": {"a": 8.374}, "sites": [["Ti", "8c", 0.25, 0.25, 0.25], ["Ru", "2a", 0, 0, 0], ["Ru", "12d", 0.25, 0, 0.5], ["Sb", "12e", 0.3099, 0, 0]], "relaxed_in": "r²SCAN", "starting_structure": "a guess, made by putting other elements into a known structure and scaling its cell"}, "values": {"sites": {"Sb": {"isomer_shift_mm_per_s": 2.63, "quadrupole_coupling_mm_per_s": 0.09, "Vzz_1e21_V_per_m2": -0.2, "asymmetry": 0, "Vzz_axis": "along ⟨100⟩ (towards a neighbouring Ru)"}}}, "ground_state": {"method": "r²SCAN", "program": "dft", "energy_above_hull_meV_per_atom": 294, "magnetic_order": "none"}, "notes_on_the_results": {"notes": ["By Löwdin's projections, Sb's valence shell holds 1.48 s and 3.49 p electrons, of which the p orbital along the axis of Vzz holds 1.12 electrons, and the two across it 1.19 each on average. These counts move charge from anions to cations, so they compare only between sites with like neighbours, and to about 0.03 electron. In our tests an imbalance of under 0.2 electron followed the gradient poorly. In a few test crystals an s electron was worth about −19 mm/s of shift, and a p electron +1."]}, "run_times": {"this_property": ["r²SCAN single point with electric field gradients (17 atoms, 9×9×9 k-mesh): 22 s on 16 vCPUs (Intel Xeon).", "r²SCAN single point with electric field gradients (17 atoms, 7×7×7 k-mesh): 32 s on 4 vCPUs (Intel Xeon).", "r²SCAN single point (17 atoms, 7×7×7 k-mesh): 48 s on 4 vCPUs (Intel Xeon).", "Together these used 11 vCPU-minutes."]}}